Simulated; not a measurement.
{"formula": "RhIrB", "space_group": "P2_1/m", "property": "Mössbauer parameters", "of": {"nucleus": "193Ir"}, "method": {"name": "r²SCAN", "program": "dft", "known_error": "These runs use's own PAW data, which differ from the ground state's."}, "notes": ["Spin–orbit coupling is left out, which can move the gradients at and beside Ir. In our tests it moved some heavy elements' by next to nothing, and Bi's in Bi₂Se₃ by over half."], "values": {"sites": {"Ir": {"isomer_shift_mm_per_s": -0.08, "quadrupole_splitting_mm_per_s": -1.66, "Vzz_1e21_V_per_m2": -10.6, "asymmetry": 0.36, "Vzz_axis": "at 66° to its shortest bond (to B)"}}}, "structure": {"cell": {"a": 4.664, "b": 2.804, "c": 5.595, "beta": 104.64}, "sites": [["Rh", "2e", 0.2322, 0.25, 0.4469], ["Ir", "2e", 0.2322, 0.25, 0.9613], ["B", "2e", 0.6045, 0.25, 0.2717]], "relaxed_in": "r²SCAN", "starting_structure": "a calculated one from the Alexandria database"}, "ground_state": {"method": "r²SCAN", "program": "dft", "energy_above_hull_meV_per_atom": 17, "magnetic_order": "none"}, "notes_on_the_results": {"notes": ["The parameters are for atoms at rest. Velocities are for the γ ray of 73 keV. The splitting has the sign of eQVzz, for the ground level's tabulated quadrupole moment Q of +751 mb (Stone, IAEA, INDC(NDS)-0833, 2021).", "By Löwdin's projections in the DFT code, Ir's d orbitals hold 7.82 electrons, and dxy + dx²−y² − (dxz + dyz)/2 − dz² is −0.04, with z along the axis of Vzz. These counts move charge from anions to cations, so they compare only between sites with like neighbours, and to about 0.03 electron. A positive imbalance makes Vzz more positive, but uneven p orbitals, which aren't counted, often outweigh it.", "The isomer shift is against Ir metal, from the density at the nucleus by a straight line that is fitted to the measured shifts of 7 sites. So few sites make the known error itself unsure, and five of them are complex ions, which we calculated in salts of our own choice."]}, "run_times": {"this_property": ["r²SCAN single point with electric field gradients (6 atoms, 5,434 k-points): 93 s on 4 vCPUs (Intel Xeon).", "r²SCAN single point with electric field gradients on a coarser k-mesh as a check (6 atoms, 2,574 k-points): 33 s on 4 vCPUs (Intel Xeon).", "r²SCAN single point (6 atoms, 1,232 k-points): 25 s on 4 vCPUs (AMD EPYC).", "Together these used 10 vCPU-minutes."]}}